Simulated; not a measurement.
{"formula": "SrSn3", "space_group": "R-3m", "property": "optical response and colour of a metal", "method": {"name": "r²SCAN", "program": "dft", "known_error": "In our tests on 21 metals, its reflectance near 633 nm missed the measured one by 4 percentage points in the median, but by 19 to 28 in copper, TiN and AuAl₂, and in an earlier test by 38 in VN."}, "notes": ["The spectrum is that of independent particles, without local fields or spin–orbit coupling. The free electrons' damping isn't calculated, but taken as 0.1 eV. The transitions between bands are smeared by 0.1 eV, and their lifetimes, which would smooth peaks and dips, are left out.", "A reflectance is a flat surface's at normal incidence, and the colour is that of its mirror reflection in daylight. They and ε are means over polarisations. The film is free-standing and has that mean ε, and the sunlight is AM1.5G. The sphere is far smaller than the wavelength, and a value for a range is a mean over photon energy.", "The lowest plasmon is taken as the first energy at which ε₁ rises through zero with an ε₂ under 2, or under 5 if that zero is sharp. The strongest peak of energy loss can lie far higher. Over 8 eV ε₁ often grazes zero, so the plasmon can be many eV wide, and another zero could have counted. Its energy hasn't been tested against measurement.", "The remaining notes are on the crystal's structure and ground state.", "r²SCAN puts grey tin, the reference for Sn, about 0.1 eV per atom too far below white tin, the metal (against the real difference in Mehl et al., arXiv:2010.07168). So a metal's formation energy can be about 0.1 eV too high for each Sn atom, as our fit to measured intermetallics also finds, with a wide scatter. That changes its energy above the hull only where elemental Sn is a competing phase."], "values": {"unscreened_plasma_energy_of_free_electrons_eV": 3.37, "least_unscreened_plasma_energy_over_polarisations_eV": 3.24, "polarisation_of_plasmon_and_onset": "along c", "lowest_plasmon_eV": 12.55, "interband_onset_eV": null, "reflectance_percent": {"450 nm": 69, "550 nm": 68, "633 nm": 69, "650 nm": 70}, "permittivity_at_633_nm": {"ε1": -14, "ε2": 26}, "interband_ε2": {"0.5 eV": 76, "0.75 eV": 64, "1 eV": 59, "1.25 eV": 55, "1.5 eV": 43, "2 eV": 25, "3 eV": 11, "5 eV": 5.4}, "plasmonic_quality_−ε1/ε2_at_633_nm": 0.55, "colour_CIELAB": {"L*": 86, "a*": 0, "b*": 0, "C*": 0}, "sunlight_absorbed_by_an_opaque_piece_percent": 30, "daylight_through_a_10_nm_film_percent": 18, "width_of_hyperbolic_range_eV": 0.0, "absorption_of_a_small_sphere_in_water_um2_per_um3": {"400 to 700 nm": 13, "700 to 1350 nm": 2.9}, "mean_interband_ε2_from_800_to_2500_nm": 59}, "structure": {"cell": {"a": 6.918, "c": 34.377}, "sites": [["Sr", "6c", 0, 0, 0.138], ["Sr", "6c", 0, 0, 0.2969], ["Sn", "18h", 0.1451, 0.8549, 0.4519], ["Sn", "18h", 0.1556, 0.8444, 0.0464]], "relaxed_in": "r²SCAN", "starting_structure": "a calculated one from the Materials Project"}, "ground_state": {"method": "r²SCAN", "program": "dft", "energy_above_hull_meV_per_atom": 63, "magnetic_order": "none"}, "notes_on_the_results": {"notes": ["The free electrons' plasma energy is 3.37 eV (3.2 across c and 3.6 along c). The plasmon is given for light polarised along c, where the crystal conducts best. That polarisation's ε₁ first rises through zero at 0.88 eV, but with an ε₂ of 63 that is too damped to count as a plasmon. The lowest zero that is sharp, or has little loss, is the plasmon at 12.55 eV.", "For light polarised along c, the ε₂ of the transitions between bands is already over 1 at 0.3 eV, the lowest energy that is looked at, so no onset is given. A clear window, in which it stays under 1 just above the plasmon, is looked for only where the plasmon lies under 5 eV.", "At 633 nm, depending on the polarisation, it reflects 68% across c and 73% along c, a contrast of 6 points by the unrounded values.", "The absorption of a small sphere of it in water has no strong, clear peak between 0.5 and 5 eV, but rises to 97 μm² per μm³ by 5 eV. The sphere's plasmon needs ε₁ near −3.5 and a small ε₂.", "From 0.51 eV to 0.87 eV, ε₁ is negative for one polarisation and positive for another, and that is the widest of several such stretches. But to count as hyperbolic it has to be larger in size than ε₂ in both, and no such range is 0.05 eV wide. Within that stretch it comes nearest at 0.64 eV, where ε is 9.7 + 71i across c and −13 + 75i along c."]}, "run_times": {"this_property": ["r²SCAN single point with independent-particle optics (16 atoms, 196 k-points, 148 empty bands): 64 min on 16 vCPUs (AMD EPYC)."]}}